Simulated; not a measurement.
{"formula": "Sc8RuCu2", "space_group": "C2/m", "property": "plasma frequency and Fermi velocity", "method": {"name": "r²SCAN", "program": "The DFT code and BoltzTraP2 26.3.1", "known_error": "In our tests on 28 metals, its plasma frequencies missed the measured ones by 13% in the median and were mostly too high, most of all in the magnets Fe and FeSn, at 1.7 and 2.6 times the measured."}, "notes": ["BoltzTraP2 interpolated the bands from 6344 irreducible k-points. The sums over the Fermi surface are at 300 K, without spin–orbit coupling. The plasma frequency is Drude's, unscreened. All electrons are taken to have one mean free path λ, which isn't calculated. Correlations that make electrons heavier are left out."], "structure": {"cell": {"a": 15.824, "b": 4.756, "c": 6.267, "beta": 109.43}, "sites": [["Sc", "4i", 0.0955, 0, 0.4428], ["Sc", "4i", 0.1684, 0, 0.9721], ["Sc", "4i", 0.3068, 0, 0.6963], ["Sc", "4i", 0.4695, 0, 0.2056], ["Ru", "2a", 0, 0, 0], ["Cu", "4i", 0.3187, 0, 0.2975]], "relaxed_in": "r²SCAN", "starting_structure": "a calculated one from the Open Quantum Materials Database"}, "values": {"plasma_frequency_eV": 1.24, "rms_fermi_velocity_1e5_m_per_s": 1.77, "resistivity_times_mean_free_path_1e-16_ohm_m2": 62.9, "lowest_plasma_frequency_eV": 1.03, "highest_plasma_frequency_eV": 1.38, "resistivity_times_mean_free_path_along_best_axis_1e-16_ohm_m2": 47.9, "resistivity_times_mean_free_path_along_worst_axis_1e-16_ohm_m2": 82.3}, "ground_state": {"method": "r²SCAN", "program": "dft", "energy_above_hull_meV_per_atom": 0, "magnetic_order": "none"}, "notes_on_the_results": {"notes": ["The plasma frequency is 1.38 eV along b, 1.28 at 13° from the normal to the ab plane and 1.03 at 13° from a, with a root mean square of 1.24. On their own k-mesh, these sums have 0.38 states per eV and atom at the Fermi level.", "The resistivity times λ is 47.9 × 10⁻¹⁶ Ω m² along b, 68.2 at 21° from [101] and 82.3 at 25° from c, with a harmonic mean of 62.9."]}, "run_times": {"this_property": ["r²SCAN single point with band energies, 5 runs (11 atoms, 200 k-points): from 20 s (bands at 104 k-points) to 35 s (bands at 761 k-points) on 16 vCPUs (AMD EPYC), summing to 2.0 min.", "BoltzTraP2, band interpolation and Boltzmann transport, 4 runs (11 atoms, 8 bands): from 3 s (104 irreducible k-points) to 20 s (2,185 irreducible k-points) on 4 vCPUs (AMD EPYC), summing to 31 s.", "BoltzTraP2, band interpolation and Boltzmann transport (11 atoms, 8 bands, 6,344 irreducible k-points): 2.4 min on 32 vCPUs (AMD EPYC).", "r²SCAN single point with band energies, 9 runs (11 atoms, 200 k-points): from 28 s (bands at 320 k-points) to 47 s (bands at 1,268 k-points) on 16 vCPUs (AMD EPYC), summing to 5.9 min.", "Together these used 3.4 vCPU-hours."]}}